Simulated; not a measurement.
{"formula": "Zr2Al4C5", "space_group": "R-3m", "property": "plasma frequency and Fermi velocity", "method": {"name": "r²SCAN", "program": "The DFT code and BoltzTraP2 26.3.1", "known_error": "In our tests on 28 metals, its plasma frequencies missed the measured ones by 13% in the median and were mostly too high, most of all in the magnets Fe and FeSn, at 1.7 and 2.6 times the measured."}, "notes": ["BoltzTraP2 interpolated the bands from 484 irreducible k-points. The sums over the Fermi surface are at 300 K, without spin–orbit coupling. The plasma frequency is Drude's, unscreened. All electrons are taken to have one mean free path λ, which isn't calculated. Correlations that make electrons heavier are left out.", "The remaining notes are on the crystal's structure and ground state.", "A measured crystal that otherwise matches it is reported with a distortion to a lower symmetry, which the calculated one lacks."], "structure": {"cell": {"a": 3.342, "c": 41.013}, "sites": [["Zr", "6c", 0, 0, 0.3665], ["Al", "6c", 0, 0, 0.0891], ["Al", "6c", 0, 0, 0.1891], ["C", "3a", 0, 0, 0], ["C", "6c", 0, 0, 0.1363], ["C", "6c", 0, 0, 0.2662]], "relaxed_in": "r²SCAN", "starting_structure": "a calculated one from the Materials Project"}, "values": {"plasma_frequency_eV": 2.32, "rms_fermi_velocity_1e5_m_per_s": 3.71, "resistivity_times_mean_free_path_1e-16_ohm_m2": 40.2, "lowest_plasma_frequency_eV": 1.06, "highest_plasma_frequency_eV": 2.74, "resistivity_times_mean_free_path_along_best_axis_1e-16_ohm_m2": 30.2, "resistivity_times_mean_free_path_along_worst_axis_1e-16_ohm_m2": 118}, "ground_state": {"method": "r²SCAN", "program": "dft", "energy_above_hull_meV_per_atom": 29, "magnetic_order": "none"}, "notes_on_the_results": {"notes": ["The plasma frequency is 2.74 eV in the ab plane and 1.06 along c, with a root mean square of 2.32. On their own k-mesh, these sums have 0.18 states per eV and atom at the Fermi level.", "The resistivity times λ is 30.2 × 10⁻¹⁶ Ω m² in the ab plane and 118 along c, with a harmonic mean of 40.2."]}, "run_times": {"this_property": ["r²SCAN single point with band energies (11 atoms, 361 k-points, bands at 72 k-points): 10 s on 4 vCPUs (AMD EPYC).", "r²SCAN single point with band energies, 4 runs (11 atoms, 361 k-points): from 8 s (bands at 320 k-points) to 12 s (bands at 484 k-points) on 16 vCPUs, summing to 38 s.", "BoltzTraP2, band interpolation and Boltzmann transport, 3 runs (11 atoms, 6 bands): from 3 s (72 irreducible k-points) to 4 s (484 irreducible k-points) on 4 vCPUs (Intel Xeon), summing to 10 s.", "Together these used 11 vCPU-minutes."]}}